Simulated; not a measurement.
{"formula": "Mn3GeN", "space_group": "Pm-3m", "property": "optical response and colour of a metal", "method": {"name": "r²SCAN", "program": "dft", "known_error": "In our tests on 21 metals, its reflectance near 633 nm missed the measured one by 4 percentage points in the median, but by 19 to 28 in copper, TiN and AuAl₂, and in an earlier test by 38 in VN."}, "notes": ["The spectrum is that of independent particles, without local fields or spin–orbit coupling. The free electrons' damping isn't calculated, but taken as 0.1 eV. The transitions between bands are smeared by 0.1 eV, and their lifetimes, which would smooth peaks and dips, are left out.", "A reflectance is a flat surface's at normal incidence, and the colour is that of its mirror reflection in daylight. They and ε are means over polarisations. The film is free-standing and has that mean ε, and the sunlight is AM1.5G. The sphere is far smaller than the wavelength, and a value for a range is a mean over photon energy.", "These are the figures of the magnetic order that is given, and can change much with that order. The plasma energy and colour can be far off if the moments are false. Its magnetic order, with its orbitals, has less symmetry than the structure, and so adds to any difference between polarisations. Domains, or warmth, would average that part out.", "The lowest plasmon is taken as the first energy at which ε₁ rises through zero with an ε₂ under 2, or under 5 if that zero is sharp. The strongest peak of energy loss can lie far higher. Over 8 eV ε₁ often grazes zero, so the plasmon can be many eV wide, and another zero could have counted. Its energy hasn't been tested against measurement.", "The remaining notes are on the crystal's structure and ground state.", "r²SCAN can give a metal moments that are too large, or that the real one lacks, and can choose the wrong order.", "r²SCAN's large moments on Mn made several metals' volumes over 5% too large in our tests."], "caution": "The crystal's structure or ground state is in some doubt; see the notes after the results.", "structure": {"cell": {"a": 4.003}, "sites": [["Mn", "3c", 0, 0.5, 0.5], ["Ge", "1a", 0, 0, 0], ["N", "1b", 0.5, 0.5, 0.5]], "relaxed_in": "r²SCAN", "starting_structure": "a calculated one from the Open Quantum Materials Database"}, "values": {"unscreened_plasma_energy_of_free_electrons_eV": 4.0, "polarisation_of_plasmon_and_onset": "in the direction in which the crystal conducts best", "lowest_plasmon_eV": 15.76, "interband_onset_eV": null, "reflectance_percent": {"450 nm": 47, "550 nm": 50, "633 nm": 53, "650 nm": 53}, "permittivity_at_633_nm": {"ε1": -0.17, "ε2": 19}, "interband_ε2": {"0.5 eV": 54, "0.75 eV": 29, "1 eV": 25, "1.25 eV": 25, "1.5 eV": 23, "2 eV": 19, "3 eV": 12, "5 eV": 7.5}, "plasmonic_quality_−ε1/ε2_at_633_nm": 0.01, "colour_CIELAB": {"L*": 77, "a*": 1, "b*": 4, "C*": 4}, "sunlight_absorbed_by_an_opaque_piece_percent": 44, "daylight_through_a_10_nm_film_percent": 27, "width_of_hyperbolic_range_eV": null, "absorption_of_a_small_sphere_in_water_um2_per_um3": {"400 to 700 nm": 17, "700 to 1350 nm": 6.0}, "mean_interband_ε2_from_800_to_2500_nm": 28}, "ground_state": {"method": "r²SCAN", "program": "dft", "energy_above_hull_meV_per_atom": 29, "magnetic_order": "ferrimagnetic"}, "notes_on_the_results": {"notes": ["The free electrons' plasma energy is 4.00 eV (4.3 along c, 3.8 along a and 3.8 along b). The plasmon is given for light polarised in the direction in which the crystal conducts best. That polarisation's ε₁ first rises through zero at 2.62 eV, but with an ε₂ of 12 that is too damped to count as a plasmon. The lowest zero that is sharp, or has little loss, is the plasmon at 15.76 eV.", "For light polarised in the direction in which the crystal conducts best, the ε₂ of the transitions between bands is already over 1 at 0.3 eV, the lowest energy that is looked at, so no onset is given. A clear window, in which it stays under 1 just above the plasmon, is looked for only where the plasmon lies under 5 eV.", "At 633 nm, by axis, ε is −1.9 + 19i along c, 0.71 + 20i along b and 0.71 + 20i along a.", "The absorption of a small sphere of it in water has no strong, clear peak between 0.5 and 5 eV, but rises to 55 μm² per μm³ by 5 eV. The sphere's plasmon needs ε₁ near −3.5 and a small ε₂.", "From 1.54 eV to 2.05 eV, ε₁ is negative for one polarisation and positive for another, and that is the widest of several such stretches. But to count as hyperbolic it has to be larger in size than ε₂ in both, and no such range is 0.05 eV wide. Within that stretch it comes nearest at 1.85 eV, where ε is −1.1 + 19i along c and 1.1 + 20i along b.", "The order of its spins splits polarisations that the structure makes alike, so its contrast between polarisations and any hyperbolic range may owe something to that order, and aren't given as values.", "The remaining notes are on the crystal's structure and ground state.", "The crystal lies 29 meV per atom above another structure of this formula, one built by analogy with a form of V₃GeN, in space group Cmcm.", "A non-collinear magnetic order, of which none was calculated, is likely to be lower.", "In its magnetic order, a distortion strains the crystal by up to 0.9%, which is averaged out in the structure that is given."]}, "run_times": {"this_property": ["r²SCAN single point with independent-particle optics (5 atoms, 1,296 k-points, 648-point k-mesh for the optics, 71 bands, k·p interpolation between the k-points, spin-polarised): 41 s on 4 vCPUs (AMD EPYC)."]}}